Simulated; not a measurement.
{"material": "amorphous ZrO₂ on 3C-SiC", "family": "amorphous insulators on silicon, germanium and other cubic channels", "design": {"channel": "3C-SiC", "host": "Zr", "guest": "Zr", "share": 0.1, "nitrogen": 0}, "what": "one periodic stack of amorphous ZrO₂ and 3C-SiC(001), with two interfaces", "formula": "Zr26C60O72Si70", "method": "A stack is periodic, with two abrupt interfaces on 3C-SiC(001), and has no native oxide, interlayer, hydrogen or fixed charge. Both of the channel's faces end in Si. The insulator has just enough extra anions to take the electrons of the faces' cut bonds. The insulator was melted and quenched between the faces by the learned potential PET-MAD, with every mass set to 25 u, under restraints that keep the channel whole, its back bonds free of anions, the anions apart and the film unpolarised. Then r²SCAN relaxed it for up to about eight steps at one k-point, with the channel's inner planes held, and lined up the two sides by the potentials at their atoms. The insulator's edges are medians over 6 cells of the glass alone, which PET-MAD quenched and r²SCAN relaxed. They are from PBE0 with 1/ε∞ of exact exchange, in one snapshot of PET-MAD's zero-point and 300 K vibrations. The channel's edges are HSE06's at r²SCAN's lattice, with the valence edge raised as spin–orbit coupling raises r²SCAN's. The code is our DFT code, but for the channel's lattice and spin–orbit shift and the glass's ε∞, which are VASP's.", "check_against_measurements": {"summary": "This method failed its check, against internal photoemission from one group on 12 channels and photoemission from seven groups on silicon. Between channels, a change in the insulator's conduction edge over the channel's valence edge was 0.68 eV off (root mean square), where 0.5 was allowed and predicting no change gives 0.70. A change of insulator was 0.69 eV off for electrons, against 0.64, and 0.87 for holes, against 0.92. Without silica, both were about twice as far off as predicting no change. Against internal photoemission, the conduction edges of insulators other than silica lay 0.5 eV too low on silicon, on average, and 0.5 eV too high on germanium. Barriers for holes were 0.7 eV too high on average, and Al₂O₃'s and HfO₂'s on silicon 0.9 to 2.3 eV too high. Nine of the alloy channels weren't compared, SiGe among them. The channel's gap, which the barrier for electrons subtracts, is unchecked, as are the density, the permittivity and the bonds.", "properties": {}}, "caveats": ["The potential feels no long-range field, and it sets where the ions near the interface end up, and so the interface's dipole. Melting eight pairs again in r²SCAN moved their mean barriers by up to 0.7 eV, and the standard errors leave that out.", "A stack has a gap if r²SCAN gives it over 0.3 eV at its one k-point. The others are averaged in, and the mean is unsound if they are the majority.", "By our own rule, a cell is partly crystallised if its cations' strongest Bragg peak is over half a perfect crystal's. Glassy ones have 0.15 to 0.4 of it, and some lie between.", "The hybrid's gaps of these glasses can miss those of real films by about 2 eV either way. Silica's is 9.9 eV against a measured 8.9 (Afanas'ev and Stesmans, 2000)."], "this_stack": {"electron_barrier_ev": 1.487, "hole_barrier_ev": 1.74, "r2scan_gap_at_one_k_point_ev": 2.639}, "mean_of_all_stacks": {"electron_barrier_ev": 1.965, "hole_barrier_ev": 1.262, "percent_with_a_gap": 100.0}, "partly_crystallised": false, "strongest_bragg_peak_of_the_cations": 0.393, "mean_atom_of_the_channel_faces": {"bonds_to_insulator_anions": 2.0, "bonds_to_insulator_cations": 0.0, "bonds_along_the_face": 0.0, "share_with_under_four_bonds": 0.0}, "largest_force_left_ev_angstrom": 0.046, "quench_ps": 13.8, "structure_from_learned_potential": {"lattice_angstrom": [[8.708, 4.354, 0.0], [-4.354, 8.708, 0.0], [0.0, 0.0, 29.362]], "sites_fractional": [["Si", 0.0086, 0.0032, 0.4419], ["Si", 0.3002, 0.1023, 0.4438], ["Si", 0.1608, 0.3971, 0.4474], ["Si", 0.5268, 0.4986, 0.4506], ["Si", 0.4341, 0.8145, 0.4516], ["Si", 0.7266, 0.9084, 0.4394], ["Si", 0.5948, 0.1995, 0.4427], ["Si", 0.8813, 0.2935, 0.4407], ["Si", 0.8026, 0.6012, 0.4387], ["Si", 0.0784, 0.6983, 0.4478], ["C", 0.2452, 0.2555, 0.41], ["C", 0.3561, 0.9472, 0.4107], ["C", 0.452, 0.6512, 0.4152], ["C", 0.5488, 0.3527, 0.4081], ["C", 0.653, 0.0522, 0.4061], ["C", 0.7557, 0.7538, 0.4043], ["C", 0.8453, 0.4474, 0.4046], ["C", 0.948, 0.1483, 0.4057], ["C", 0.0524, 0.8488, 0.4076], ["C", 0.1411, 0.552, 0.4095], ["Si", 0.0995, 0.201, 0.3704], ["Si", 0.2039, 0.8968, 0.3718], ["Si", 0.2984, 0.6006, 0.3743], ["Si", 0.3967, 0.3039, 0.372], ["Si", 0.5015, 0.9996, 0.3705], ["Si", 0.5994, 0.7008, 0.3712], ["Si", 0.6961, 0.3991, 0.3693], ["Si", 0.8007, 0.1004, 0.3688], ["Si", 0.9051, 0.8014, 0.3688], ["Si", 0.9982, 0.4998, 0.3698], ["C", 0.15, 0.05, 0.3336], ["C", 0.45, 0.15, 0.3336], ["C", 0.35, 0.45, 0.3336], ["C", 0.65, 0.55, 0.3336], ["C", 0.55, 0.85, 0.3336], ["C", 0.85, 0.95, 0.3336], ["C", 0.75, 0.25, 0.3336], ["C", 0.05, 0.35, 0.3336], ["C", 0.95, 0.65, 0.3336], ["C", 0.25, 0.75, 0.3336], ["Si", 0.0, 0.0, 0.2966], ["Si", 0.3, 0.1, 0.2966], ["Si", 0.2, 0.4, 0.2966], ["Si", 0.5, 0.5, 0.2966], ["Si", 0.4, 0.8, 0.2966], ["Si", 0.7, 0.9, 0.2966], ["Si", 0.6, 0.2, 0.2966], ["Si", 0.9, 0.3, 0.2966], ["Si", 0.8, 0.6, 0.2966], ["Si", 0.1, 0.7, 0.2966], ["C", 0.25, 0.25, 0.2595], ["C", 0.35, 0.95, 0.2595], ["C", 0.45, 0.65, 0.2595], ["C", 0.55, 0.35, 0.2595], ["C", 0.65, 0.05, 0.2595], ["C", 0.75, 0.75, 0.2595], ["C", 0.85, 0.45, 0.2595], ["C", 0.95, 0.15, 0.2595], ["C", 0.05, 0.85, 0.2595], ["C", 0.15, 0.55, 0.2595], ["Si", 0.1, 0.2, 0.2224], ["Si", 0.2, 0.9, 0.2224], ["Si", 0.3, 0.6, 0.2224], ["Si", 0.4, 0.3, 0.2224], ["Si", 0.5, 1.0, 0.2224], ["Si", 0.6, 0.7, 0.2224], ["Si", 0.7, 0.4, 0.2224], ["Si", 0.8, 0.1, 0.2224], ["Si", 0.9, 0.8, 0.2224], ["Si", 1.0, 0.5, 0.2224], ["C", 0.15, 0.05, 0.1854], ["C", 0.45, 0.15, 0.1854], ["C", 0.35, 0.45, 0.1854], ["C", 0.65, 0.55, 0.1854], ["C", 0.55, 0.85, 0.1854], ["C", 0.85, 0.95, 0.1854], ["C", 0.75, 0.25, 0.1854], ["C", 0.05, 0.35, 0.1854], ["C", 0.95, 0.65, 0.1854], ["C", 0.25, 0.75, 0.1854], ["Si", 0.0, 0.0, 0.1483], ["Si", 0.3, 0.1, 0.1483], ["Si", 0.2, 0.4, 0.1483], ["Si", 0.5, 0.5, 0.1483], ["Si", 0.4, 0.8, 0.1483], ["Si", 0.7, 0.9, 0.1483], ["Si", 0.6, 0.2, 0.1483], ["Si", 0.9, 0.3, 0.1483], ["Si", 0.8, 0.6, 0.1483], ["Si", 0.1, 0.7, 0.1483], ["C", 0.25, 0.25, 0.1112], ["C", 0.35, 0.95, 0.1112], ["C", 0.45, 0.65, 0.1112], ["C", 0.55, 0.35, 0.1112], ["C", 0.65, 0.05, 0.1112], ["C", 0.75, 0.75, 0.1112], ["C", 0.85, 0.45, 0.1112], ["C", 0.95, 0.15, 0.1112], ["C", 0.05, 0.85, 0.1112], ["C", 0.15, 0.55, 0.1112], ["Si", 0.0998, 0.2028, 0.0752], ["Si", 0.1958, 0.9005, 0.074], ["Si", 0.2957, 0.5998, 0.0708], ["Si", 0.4035, 0.3008, 0.0728], ["Si", 0.5006, 0.9972, 0.0761], ["Si", 0.5988, 0.698, 0.0744], ["Si", 0.6953, 0.3999, 0.0725], ["Si", 0.7981, 0.1013, 0.075], ["Si", 0.9016, 0.8002, 0.074], ["Si", 0.0029, 0.5031, 0.0724], ["C", 0.1479, 0.0536, 0.0388], ["C", 0.4512, 0.1423, 0.0397], ["C", 0.3541, 0.4488, 0.0316], ["C", 0.6451, 0.5513, 0.0346], ["C", 0.5486, 0.8488, 0.0389], ["C", 0.8488, 0.9517, 0.039], ["C", 0.7455, 0.2477, 0.0356], ["C", 0.0516, 0.3501, 0.0364], ["C", 0.9516, 0.6539, 0.0329], ["C", 0.2366, 0.7546, 0.0329], ["Si", 0.9918, 0.0218, 0.0039], ["Si", 0.3026, 0.0944, 0.0034], ["Si", 0.2068, 0.375, 0.998], ["Si", 0.4952, 0.5327, 0.9917], ["Si", 0.3932, 0.815, 0.0028], ["Si", 0.7031, 0.887, 0.0031], ["Si", 0.6016, 0.166, 0.0004], ["Si", 0.8964, 0.3052, 0.0012], ["Si", 0.7978, 0.5978, 1.0], ["Si", 0.0776, 0.7335, 0.989], ["O", 0.6324, 0.6778, 0.573], ["O", 0.7115, 0.2465, 0.611], ["O", 0.9589, 0.1145, 0.6207], ["Zr", 0.1545, 0.0076, 0.753], ["O", 0.6108, 0.417, 0.8317], ["O", 0.5099, 0.3087, 0.693], ["Zr", 0.5683, 0.9793, 0.7226], ["O", 0.2905, 0.5534, 0.6732], ["O", 0.5976, 0.8638, 0.4724], ["O", 0.7515, 0.7462, 0.9739], ["O", 0.7149, 0.8543, 0.7469], ["O", 0.6465, 0.548, 0.7533], ["O", 0.903, 0.0825, 0.8459], ["O", 0.077, 0.3031, 0.8775], ["Zr", 0.8391, 0.9744, 0.7939], ["Zr", 0.5668, 0.8649, 0.5493], ["Zr", 0.5444, 0.3273, 0.9], ["O", 0.1723, 0.2067, 0.7275], ["O", 0.0527, 0.7255, 0.5934], ["O", 0.2266, 0.4552, 0.4922], ["O", 0.1541, 0.7513, 0.4923], ["Zr", 0.4977, 0.2119, 0.6201], ["Zr", 0.1015, 0.5311, 0.6207], ["O", 0.4132, 0.8104, 0.5946], ["O", 0.4048, 0.1953, 0.878], ["O", 0.1079, 0.4636, 0.7529], ["O", 0.4133, 0.3779, 0.7681], ["O", 0.0159, 0.336, 0.4695], ["O", 0.0288, 0.891, 0.9718], ["Zr", 0.2222, 0.7973, 0.556], ["Zr", 0.0819, 0.6637, 0.7741], ["O", 0.1126, 0.6726, 0.8441], ["O", 0.0374, 0.8813, 0.7981], ["Zr", 0.1565, 0.1649, 0.6044], ["O", 0.3551, 0.2069, 0.5669], ["Zr", 0.0144, 0.8301, 0.8755], ["O", 0.6473, 0.1141, 0.7676], ["O", 0.0295, 0.3659, 0.6644], ["Zr", 0.4892, 0.6206, 0.6204], ["O", 0.1524, 0.0534, 0.469], ["Zr", 0.7728, 0.0304, 0.6166], ["O", 0.6055, 0.0597, 0.6643], ["Zr", 0.6298, 0.3336, 0.7545], ["Zr", 0.31, 0.3527, 0.7083], ["O", 0.5798, 0.0456, 0.5782], ["O", 0.564, 0.6841, 0.8317], ["Zr", 0.8371, 0.7065, 0.602], ["O", 0.952, 0.0843, 0.7462], ["O", 0.285, 0.59, 0.5818], ["Zr", 0.2171, 0.1442, 0.87], ["O", 0.9467, 0.1614, 0.9743], ["O", 0.4345, 0.6824, 0.9734], ["Zr", 0.332, 0.7353, 0.7115], ["Zr", 0.7482, 0.6062, 0.8199], ["O", 0.9238, 0.616, 0.668], ["O", 0.5261, 0.2452, 0.9616], ["O", 0.8981, 0.5087, 0.8625], ["O", 0.2485, 0.2255, 0.973], ["O", 0.5473, 0.4899, 0.9416], ["O", 0.1818, 0.9865, 0.5725], ["Zr", 0.8725, 0.2916, 0.856], ["O", 0.8506, 0.451, 0.974], ["O", 0.6715, 0.565, 0.4691], ["O", 0.8814, 0.6467, 0.7645], ["O", 0.3134, 0.6552, 0.7714], ["O", 0.1432, 0.3619, 0.5812], ["O", 0.3022, 0.2035, 0.6529], ["O", 0.9062, 0.5041, 0.5891], ["O", 0.3622, 0.9441, 0.7294], ["O", 0.3108, 0.4849, 0.8668], ["O", 0.7835, 0.841, 0.6531], ["O", 0.8414, 0.3305, 0.7885], ["O", 0.479, 0.4347, 0.4979], ["O", 0.1522, 0.9632, 0.8909], ["Zr", 0.4323, 0.5384, 0.8161], ["O", 0.1348, 0.7991, 0.7208], ["Zr", 0.9808, 0.3042, 0.7337], ["O", 0.3916, 0.8177, 0.5059], ["O", 0.7314, 0.2546, 0.8992], ["O", 0.5234, 0.7452, 0.6848], ["Zr", 0.1168, 0.5093, 0.8916], ["Zr", 0.3363, 0.4033, 0.5472], ["O", 0.7402, 0.2459, 0.4688], ["O", 0.2306, 0.0894, 0.807], ["O", 0.062, 0.6871, 0.9329], ["Zr", 0.7544, 0.6791, 0.7053], ["O", 0.8255, 0.8035, 0.8428], ["O", 0.8641, 0.9555, 0.4685], ["O", 0.9321, 0.6447, 0.4695], ["O", 0.6823, 0.5583, 0.6488], ["O", 0.7883, 0.8867, 0.5653], ["Zr", 0.8192, 0.3929, 0.6398], ["O", 0.1699, 0.4714, 0.9561], ["O", 0.4812, 0.4189, 0.602], ["O", 0.4502, 0.1461, 0.4691], ["O", 0.3491, 0.9563, 0.9746], ["O", 0.6595, 0.0242, 0.9748], ["O", 0.7876, 0.3304, 0.7053]]}, "structure_after_r2scan": {"lattice_angstrom": [[8.708, 4.354, 0.0], [-4.354, 8.708, 0.0], [0.0, 0.0, 29.362]], "sites_fractional": [["Si", 0.0093, 0.0034, 0.4421], ["Si", 0.3011, 0.1018, 0.4439], ["Si", 0.1632, 0.3917, 0.4481], ["Si", 0.5297, 0.4999, 0.4512], ["Si", 0.4364, 0.8106, 0.4516], ["Si", 0.7282, 0.9092, 0.4391], ["Si", 0.5962, 0.1996, 0.4427], ["Si", 0.8816, 0.2942, 0.4407], ["Si", 0.8052, 0.6025, 0.4388], ["Si", 0.0815, 0.6975, 0.4482], ["C", 0.2454, 0.2533, 0.4097], ["C", 0.3574, 0.9457, 0.4115], ["C", 0.4544, 0.6503, 0.415], ["C", 0.5492, 0.3533, 0.4087], ["C", 0.6536, 0.0525, 0.4062], ["C", 0.7572, 0.7542, 0.4044], ["C", 0.846, 0.4482, 0.4049], ["C", 0.9484, 0.1485, 0.4059], ["C", 0.0539, 0.8484, 0.4082], ["C", 0.1443, 0.5498, 0.411], ["Si", 0.0996, 0.2007, 0.3704], ["Si", 0.2046, 0.8968, 0.3721], ["Si", 0.2998, 0.5999, 0.3745], ["Si", 0.3972, 0.3037, 0.3722], ["Si", 0.502, 0.9994, 0.3709], ["Si", 0.6009, 0.7008, 0.3713], ["Si", 0.6967, 0.3998, 0.3696], ["Si", 0.8012, 0.1007, 0.369], ["Si", 0.9062, 0.8015, 0.369], ["Si", 0.9997, 0.4997, 0.3703], ["C", 0.15, 0.05, 0.3336], ["C", 0.45, 0.15, 0.3336], ["C", 0.35, 0.45, 0.3336], ["C", 0.65, 0.55, 0.3336], ["C", 0.55, 0.85, 0.3336], ["C", 0.85, 0.95, 0.3336], ["C", 0.75, 0.25, 0.3336], ["C", 0.05, 0.35, 0.3336], ["C", 0.95, 0.65, 0.3336], ["C", 0.25, 0.75, 0.3336], ["Si", 0.0, 0.0, 0.2966], ["Si", 0.3, 0.1, 0.2966], ["Si", 0.2, 0.4, 0.2966], ["Si", 0.5, 0.5, 0.2966], ["Si", 0.4, 0.8, 0.2966], ["Si", 0.7, 0.9, 0.2966], ["Si", 0.6, 0.2, 0.2966], ["Si", 0.9, 0.3, 0.2966], ["Si", 0.8, 0.6, 0.2966], ["Si", 0.1, 0.7, 0.2966], ["C", 0.25, 0.25, 0.2595], ["C", 0.35, 0.95, 0.2595], ["C", 0.45, 0.65, 0.2595], ["C", 0.55, 0.35, 0.2595], ["C", 0.65, 0.05, 0.2595], ["C", 0.75, 0.75, 0.2595], ["C", 0.85, 0.45, 0.2595], ["C", 0.95, 0.15, 0.2595], ["C", 0.05, 0.85, 0.2595], ["C", 0.15, 0.55, 0.2595], ["Si", 0.1, 0.2, 0.2224], ["Si", 0.2, 0.9, 0.2224], ["Si", 0.3, 0.6, 0.2224], ["Si", 0.4, 0.3, 0.2224], ["Si", 0.5, 1.0, 0.2224], ["Si", 0.6, 0.7, 0.2224], ["Si", 0.7, 0.4, 0.2224], ["Si", 0.8, 0.1, 0.2224], ["Si", 0.9, 0.8, 0.2224], ["Si", 1.0, 0.5, 0.2224], ["C", 0.15, 0.05, 0.1854], ["C", 0.45, 0.15, 0.1854], ["C", 0.35, 0.45, 0.1854], ["C", 0.65, 0.55, 0.1854], ["C", 0.55, 0.85, 0.1854], ["C", 0.85, 0.95, 0.1854], ["C", 0.75, 0.25, 0.1854], ["C", 0.05, 0.35, 0.1854], ["C", 0.95, 0.65, 0.1854], ["C", 0.25, 0.75, 0.1854], ["Si", 0.0, 0.0, 0.1483], ["Si", 0.3, 0.1, 0.1483], ["Si", 0.2, 0.4, 0.1483], ["Si", 0.5, 0.5, 0.1483], ["Si", 0.4, 0.8, 0.1483], ["Si", 0.7, 0.9, 0.1483], ["Si", 0.6, 0.2, 0.1483], ["Si", 0.9, 0.3, 0.1483], ["Si", 0.8, 0.6, 0.1483], ["Si", 0.1, 0.7, 0.1483], ["C", 0.25, 0.25, 0.1112], ["C", 0.35, 0.95, 0.1112], ["C", 0.45, 0.65, 0.1112], ["C", 0.55, 0.35, 0.1112], ["C", 0.65, 0.05, 0.1112], ["C", 0.75, 0.75, 0.1112], ["C", 0.85, 0.45, 0.1112], ["C", 0.95, 0.15, 0.1112], ["C", 0.05, 0.85, 0.1112], ["C", 0.15, 0.55, 0.1112], ["Si", 0.1001, 0.2021, 0.0752], ["Si", 0.196, 0.8998, 0.0742], ["Si", 0.2966, 0.5992, 0.0709], ["Si", 0.4038, 0.3001, 0.0729], ["Si", 0.5009, 0.9969, 0.0762], ["Si", 0.599, 0.6978, 0.0745], ["Si", 0.6962, 0.3997, 0.0728], ["Si", 0.7986, 0.1008, 0.0751], ["Si", 0.902, 0.8002, 0.0739], ["Si", 0.0035, 0.5026, 0.0723], ["C", 0.1481, 0.0524, 0.0391], ["C", 0.4517, 0.1419, 0.04], ["C", 0.3556, 0.4478, 0.0319], ["C", 0.6463, 0.551, 0.0354], ["C", 0.5491, 0.8483, 0.0392], ["C", 0.8491, 0.9514, 0.0391], ["C", 0.7469, 0.2474, 0.0364], ["C", 0.053, 0.3494, 0.0365], ["C", 0.9534, 0.6541, 0.0331], ["C", 0.2375, 0.754, 0.0335], ["Si", 0.9925, 0.0201, 0.0041], ["Si", 0.3033, 0.092, 0.0042], ["Si", 0.2089, 0.3731, 0.9985], ["Si", 0.4987, 0.5311, 0.9924], ["Si", 0.3944, 0.8129, 0.0035], ["Si", 0.7029, 0.8881, 0.0035], ["Si", 0.603, 0.1678, 0.0015], ["Si", 0.8971, 0.3044, 0.0018], ["Si", 0.7985, 0.5985, 0.0007], ["Si", 0.0821, 0.7331, 0.9901], ["O", 0.6524, 0.6548, 0.5735], ["O", 0.7275, 0.2282, 0.6139], ["O", 0.9781, 0.1034, 0.6217], ["Zr", 0.1827, 0.007, 0.7558], ["O", 0.6303, 0.4108, 0.8327], ["O", 0.5351, 0.2363, 0.7073], ["Zr", 0.5835, 0.0187, 0.7242], ["O", 0.3093, 0.5383, 0.6768], ["O", 0.5998, 0.8642, 0.4722], ["O", 0.7514, 0.7467, 0.9751], ["O", 0.7236, 0.8718, 0.7424], ["O", 0.6826, 0.5472, 0.7557], ["O", 0.9127, 0.0787, 0.8466], ["O", 0.0996, 0.3004, 0.8765], ["Zr", 0.8591, 0.9686, 0.7931], ["Zr", 0.5865, 0.8405, 0.5478], ["Zr", 0.5662, 0.3319, 0.9019], ["O", 0.2046, 0.2139, 0.733], ["O", 0.0726, 0.7056, 0.5948], ["O", 0.2341, 0.4264, 0.4949], ["O", 0.1615, 0.7431, 0.4931], ["Zr", 0.5176, 0.1797, 0.6159], ["Zr", 0.1229, 0.5182, 0.6256], ["O", 0.4368, 0.7939, 0.5942], ["O", 0.4359, 0.1892, 0.8805], ["O", 0.1134, 0.4708, 0.7603], ["O", 0.4436, 0.398, 0.7648], ["O", 0.015, 0.3373, 0.4697], ["O", 0.0301, 0.8895, 0.9719], ["Zr", 0.2395, 0.7778, 0.5564], ["Zr", 0.1051, 0.6712, 0.776], ["O", 0.1356, 0.677, 0.8465], ["O", 0.0672, 0.8866, 0.8011], ["Zr", 0.1767, 0.1456, 0.6061], ["O", 0.3721, 0.1886, 0.5654], ["Zr", 0.036, 0.8355, 0.878], ["O", 0.6872, 0.1185, 0.7759], ["O", 0.049, 0.3541, 0.6689], ["Zr", 0.5106, 0.6023, 0.6217], ["O", 0.1531, 0.053, 0.4694], ["Zr", 0.7947, 0.0098, 0.6144], ["O", 0.6222, 0.0258, 0.659], ["Zr", 0.6607, 0.3315, 0.7612], ["Zr", 0.3466, 0.3342, 0.7073], ["O", 0.6062, 0.0289, 0.5725], ["O", 0.5925, 0.6782, 0.835], ["Zr", 0.8569, 0.6837, 0.6028], ["O", 0.9825, 0.0857, 0.749], ["O", 0.306, 0.5755, 0.5838], ["Zr", 0.2469, 0.1468, 0.872], ["O", 0.9478, 0.1604, 0.9754], ["O", 0.4336, 0.6793, 0.9746], ["Zr", 0.3597, 0.732, 0.7134], ["Zr", 0.7769, 0.607, 0.8214], ["O", 0.9466, 0.6058, 0.671], ["O", 0.5335, 0.2562, 0.9636], ["O", 0.9212, 0.5067, 0.8649], ["O", 0.2523, 0.2233, 0.9736], ["O", 0.5591, 0.4959, 0.9423], ["O", 0.2028, 0.9656, 0.5757], ["Zr", 0.894, 0.2846, 0.8587], ["O", 0.8518, 0.4515, 0.9758], ["O", 0.6744, 0.5678, 0.4695], ["O", 0.9013, 0.6775, 0.7659], ["O", 0.3366, 0.6637, 0.7751], ["O", 0.1672, 0.347, 0.587], ["O", 0.328, 0.1767, 0.6536], ["O", 0.9296, 0.4827, 0.5927], ["O", 0.3913, 0.9394, 0.7307], ["O", 0.333, 0.478, 0.8673], ["O", 0.8111, 0.8272, 0.652], ["O", 0.8663, 0.3385, 0.7921], ["O", 0.486, 0.4428, 0.5004], ["O", 0.1702, 0.9723, 0.8934], ["Zr", 0.4542, 0.541, 0.8178], ["O", 0.1625, 0.7999, 0.7221], ["Zr", 0.0056, 0.3063, 0.7374], ["O", 0.4027, 0.7982, 0.5065], ["O", 0.7555, 0.2642, 0.9041], ["O", 0.5425, 0.7122, 0.6829], ["Zr", 0.1346, 0.5092, 0.8912], ["Zr", 0.3504, 0.3894, 0.5488], ["O", 0.741, 0.2463, 0.469], ["O", 0.2645, 0.0858, 0.8094], ["O", 0.079, 0.6876, 0.9339], ["Zr", 0.7744, 0.6811, 0.706], ["O", 0.8501, 0.8028, 0.8444], ["O", 0.8649, 0.956, 0.4686], ["O", 0.9343, 0.6459, 0.4698], ["O", 0.7091, 0.5419, 0.6495], ["O", 0.8084, 0.8623, 0.5649], ["Zr", 0.8395, 0.3729, 0.6427], ["O", 0.1742, 0.4661, 0.9556], ["O", 0.4915, 0.3929, 0.6094], ["O", 0.4505, 0.1489, 0.469], ["O", 0.3505, 0.954, 0.9758], ["O", 0.6583, 0.0257, 0.9757], ["O", 0.8082, 0.3203, 0.7092]]}, "definitions": "The barrier for holes is the channel's valence edge less the insulator's, and that for electrons is the insulator's conduction edge less the channel's. By our own rule, the glass's valence edge passes over one filled level for every 20 anions, which in oxides usually puts it 0.2 to 0.7 eV under the highest, and with nitrogen can put it further. Its conduction edge passes over up to as many empty levels that are spread over fewer than ten atoms.", "run_times": ["r²SCAN and HSE06 on the channel's crystal in our DFT code (8 atoms): 9 s on 16 vCPUs (AMD EPYC).", "melt, quench and vibrations of the glass with PET-MAD, 6 runs (99 atoms): 888 to 1,535 s each on 4 vCPUs (AMD EPYC, Intel Xeon).", "r²SCAN relaxation of the glass in our DFT code, 6 runs (99 atoms): 70 to 394 s each on 16 vCPUs (AMD EPYC, Intel Xeon).", "levels of the glass in our DFT code, once with HSE06 and twice with dielectric-dependent PBE0, 6 runs (99 atoms): 195 to 486 s each on 16 vCPUs (AMD EPYC, Intel Xeon).", "melt and quench of the insulator on the channel with PET-MAD, 10 runs (228 atoms): 1,107 to 1,893 s each on 16 vCPUs (AMD EPYC).", "r²SCAN relaxation of the stack in our DFT code, 10 runs (228 atoms): 96 to 361 s each on 16 vCPUs (AMD EPYC, Intel Xeon)."]}